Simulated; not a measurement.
{"property": "hyperfine couplings of a paramagnetic defect, as ESR and ENDOR would see them", "host": "wurtzite AlN", "formula": "AlN", "defect": "Be on a site of Al next to Li on a site of Al", "symbol": "Be_Al–Li_Al", "charge": -1, "spin_S": "1", "method": "Every coupling is calculated by DFT, and not measured, in the plane-wave PAW program VASP 6.6.1 (a patched build), with the tensors as in Szász, Hornos, Marsman and Gali (Phys. Rev. B 88, 075202). Each is under its method's name: the screened hybrid HSE06; DD-PBE0, an unscreened hybrid with a share of 1/ε∞ = 0.236 of exact exchange (with ε∞ from r²SCAN in our DFT code); the meta-GGA r²SCAN; or the GGA PBEsol. With less exact exchange a trapped carrier tends to spread further. The cell has 160 sites, on r²SCAN's lattice from our DFT code, with the Γ point alone, a cutoff of 435 eV and the PAW files Al_GW, Be_sv, Li_sv_GW and N. The starting structure and the spin came from an earlier search over sites, shapes and spins, in r²SCAN and HSE06 in our DFT code. HSE06 relaxed it at that spin, aiming at forces under 0.05 eV/Å. Each method was then made self-consistent at that one structure and spin, from HSE06's orbitals. To show the one k-point's error, which is probably smaller in the hybrids, PBEsol was also run on a 2×2×2 Monkhorst–Pack mesh. The contact term includes VASP's perturbative term for the core's polarisation at N, which VASP finds with a GGA's potential in every method. It leaves out the frozen core's polarisation at Al. No zero-field splitting is given, since this method can't give one for spins on heavier atoms or on separate anions. The calculation is scalar-relativistic, with no spin–orbit coupling, and so has no g shift and no orbital term. It has no vibrations either. Nuclear spins, moments and abundances are from EasySpin's table, after Stone (IAEA INDC(NDS)-0658 and 0650).", "lab_check": "For nuclei other than transition-metal guests' own, the method passed its check against 73 measured couplings of 45 centres: HSE06's median error in a coupling's size was 7%, with 65 within 30%. DD-PBE0's was 7%, r²SCAN's 10% and PBEsol's 19%. HSE06's median error in 16 measured quadrupole couplings' sizes was 8%, and 58 of 71 centres had the point group of their source's model. Signs weren't checked, and many of the measured values were read from abstracts or from others' tables. Another 8 measured centres have no finished calculation.", "known_error": "In tests in HSE06 on a few centres, the largest coupling of the atom with the most spin changed by up to 7% in a cell twice as large (5 centres, in SiC, AlN, Si₃N₄ and HfO₂), by up to 3% with a higher cutoff and finer grids (9 centres), and by under 1% when relaxed further (10). In the first two of those tests, weaker couplings changed by up to 11% and 6%. All of those were at the Γ point. For five more centres in smaller cells of InGaZnO₄, In₂O₃ and ZnO, three of them at a mean-value point, the higher cutoff and finer grids changed none by over 4%. In narrower gaps the spin reaches further, and the errors are larger: for Se⁺ in Si, in PBEsol, 512 sites on a mesh changed the nearest Si's coupling by about 20%, and a weaker one by over a factor of two. Each PAW file was tested on a few small radicals or free ions, against all-electron X2C in PySCF in the same functional, with the coupling's operator by our own code. Each isotope below has VASP's error in a for the worst test with s-like spin, and for the worst with pure p or d spin, whose a comes from polarisation alone, where there was such a test. Those errors are percentages of the all-electron HSE06 value, and a positive one lies on the side away from zero. With p or d spin, much of r²SCAN's and PBEsol's difference from HSE06 in a is this error in the core's treatment, so b and the atoms' spins compare the functionals more fairly. The field gradients weren't tested in that way. Quadrupole couplings of B, Zn, Ga, Ge and In may be somewhat off. Searching 61 defects again, with three times the random moves, found a lower state at 7 of their 183 stable charges (4%).", "definitions": "Couplings are for H = S·A·I, with the state's whole spin S, and include the sign of the isotope's magnetic moment. The isotropic part a is the contact term. The axial part b is half of the dipolar principal value of largest size, so an axial tensor has a + 2b along its axis and a − b across it. At g = 2, 28.0 MHz splits a line by 1 mT. Vzz is the electric field gradient's principal value of largest size, and η is |Vxx − Vyy|/|Vzz|. In the methods other than HSE06, b and Vzz are from the principal values whose axes lie nearest to HSE06's. An atom's spin is the net spin, in electrons, of all the space that is nearer to it than to any other atom, so a vacancy's is shared among its neighbours. The parts by angular momentum are those within its PAW sphere, which misses much of a diffuse orbital and can take in some of a neighbour's. Places are in Å from the defect's middle. They and the axes are in the Cartesian frame of the primitive cell below. A small v is a vacancy.", "notes": ["The quadrupole coupling of Al may be somewhat too small, through its PAW file.", "The quadrupole coupling of Be may be somewhat too large, through its PAW file.", "The quadrupole coupling of Li may be somewhat too large. ", "In r²SCAN the a of Be is a little rough. "], "structure_in_HSE06": {"in_words": "One Be lies on a 4-fold site of Al, with 4 N at 1.78 to 1.84 Å. One Li lies on a 4-fold site of Al, with 4 N at 1.91 to 2.30 Å. Those two atoms are 3.20 Å apart.", "atoms_as_element_x_y_z_spin": ["Be 0.79 -1.38 0.12 -0.01", "Li -0.79 1.38 -0.12 0.07", "N 1.01 0.25 -0.56 0.77", "N -0.70 -2.19 -0.49 0.00", "N 0.81 -1.33 1.93 0.00", "N 2.32 -2.19 -0.50 0.07", "N -2.39 0.42 -0.53 0.06", "N -0.73 3.27 -0.52 0.06", "N -0.74 1.38 2.19 0.73"]}, "spin_on_all_atoms_by_element": {"HSE06": {"Al": 0.01, "Be": -0.01, "Li": 0.07, "N": 1.93}, "DD-PBE0": {"Al": 0.01, "Be": -0.01, "Li": 0.07, "N": 1.92}, "r²SCAN": {"Al": 0.0, "Be": -0.01, "Li": 0.07, "N": 1.94}, "PBEsol": {"Al": 0.04, "Be": 0.0, "Li": 0.07, "N": 1.89}, "PBEsol on the mesh": {"Al": 0.04, "Be": 0.0, "Li": 0.07, "N": 1.89}}, "isotopes": {"⁷Li": {"I": "3/2", "γ/2π_MHz/T": 16.548, "Q_barn": -0.04, "natural_abundance_percent": 92.41, "tests_on_radicals": {"with s-like spin": {"all_electron_a_in_HSE06_MHz": 385, "VASP's_error_percent": {"HSE06": -5, "r²SCAN": -7, "PBEsol": -4}}}}, "⁹Be": {"I": "3/2", "γ/2π_MHz/T": -5.983, "Q_barn": 0.0529, "natural_abundance_percent": 100.0, "tests_on_radicals": {"with s-like spin": {"all_electron_a_in_HSE06_MHz": -180, "VASP's_error_percent": {"HSE06": 0, "r²SCAN": -8, "PBEsol": 1}}, "VASP's_error_in_b_in_HSE06_percent": -4}}, "¹⁴N": {"I": "1", "γ/2π_MHz/T": 3.078, "Q_barn": 0.02044, "natural_abundance_percent": 99.632, "tests_on_radicals": {"with s-like spin": {"all_electron_a_in_HSE06_MHz": 127, "VASP's_error_percent": {"HSE06": 2, "r²SCAN": 13, "PBEsol": 5}}, "with pure p spin": {"all_electron_a_in_HSE06_MHz": 26.2, "VASP's_error_percent": {"HSE06": 6, "r²SCAN": 67, "PBEsol": 22}}, "VASP's_error_in_b_in_HSE06_percent": 3}}, "²⁷Al": {"I": "5/2", "γ/2π_MHz/T": 11.103, "Q_barn": 0.1466, "natural_abundance_percent": 100.0, "tests_on_radicals": {"with s-like spin": {"all_electron_a_in_HSE06_MHz": 640, "VASP's_error_percent": {"HSE06": -1, "r²SCAN": -5, "PBEsol": 0}}, "with pure p spin": {"all_electron_a_in_HSE06_MHz": -118, "VASP's_error_percent": {"HSE06": 4, "r²SCAN": 11, "PBEsol": -4}}, "VASP's_error_in_b_in_HSE06_percent": 0}}}, "about_the_shells": "No symmetry was imposed on the runs. The approximate point group has those of the crystal's operations that keep the nearby atoms within 0.07 Å (0.2 Å in a flexible network, if its bonds match), and the main spins and their couplings within 15%, in HSE06 or on a mesh if one was run. Spins and tensors are averaged over it, since the supercell and its k-point often have less symmetry than the defect. Where they split like nuclei by more than that, the group found is too low. A shell is the nuclei of one element that lie about as far from the defect's middle and whose principal values match within about 5% of the largest, by symmetry or by chance. Its values are their mean, and its place, neighbours and axis are those of one of them. Only the defect's own atoms, those with the most spin and the most strongly coupled are given, and none that lies nearly as close to the defect's image in the next cell. The values are for one frozen structure, whose spin can be gathered on fewer atoms than ESR finds. A real centre that hops or tunnels between like distortions shows their average, and one on another of the host's sites may differ.", "approximate_point_group": "C1", "shells": [{"nucleus": "⁷Li", "count": 1, "role": "the defect's own", "place_Å": "-0.79 1.38 -0.12", "from_the_nearest_atom_with_the_most_spin_Å": 2.18, "neighbours": "4 N at 1.91 to 2.30 Å", "spin_on_each_atom": {"HSE06": 0.073, "DD-PBE0": 0.073, "r²SCAN": 0.066, "PBEsol": 0.065, "PBEsol on the mesh": 0.067}, "spin_in_its_sphere_in_HSE06": {"p": 0.008}, "isotropic_a_MHz": {"HSE06": -1.35, "DD-PBE0": -1.42, "PBEsol": -2.71, "PBEsol on the mesh": -1.85}, "axial_b_MHz": {"HSE06": -1.64, "DD-PBE0": -1.63, "r²SCAN": -1.47, "PBEsol": -1.1, "PBEsol on the mesh": -1.12}, "principal_values_in_HSE06_MHz": [-4.63, 1.24, -0.65], "axis_of_b_in_HSE06": "0.50 0.87 -0.02", "quadrupole_coupling_eQVzz/h_MHz": {"HSE06": 0.37, "DD-PBE0": 0.37, "r²SCAN": 0.36, "PBEsol": 0.3, "PBEsol on the mesh": 0.3}, "η_in_HSE06": 0.63}, {"nucleus": "⁹Be", "count": 1, "role": "the defect's own", "place_Å": "0.79 -1.38 0.12", "from_the_nearest_atom_with_the_most_spin_Å": 1.78, "neighbours": "4 N at 1.78 to 1.84 Å", "spin_on_each_atom": {"HSE06": -0.006, "DD-PBE0": -0.006, "r²SCAN": -0.007, "PBEsol": -0.002, "PBEsol on the mesh": -0.002}, "spin_in_its_sphere_in_HSE06": {"s": -0.003, "p": -0.006}, "isotropic_a_MHz": {"HSE06": 2.1, "DD-PBE0": 2.08, "r²SCAN": 2.37, "PBEsol": 1.71, "PBEsol on the mesh": 1.7}, "axial_b_MHz": {"HSE06": -0.53, "DD-PBE0": -0.53, "r²SCAN": -0.49, "PBEsol": -0.41, "PBEsol on the mesh": -0.42}, "principal_values_in_HSE06_MHz": [2.85, 2.42, 1.04], "axis_of_b_in_HSE06": "0.13 0.93 -0.35", "quadrupole_coupling_eQVzz/h_MHz": {"HSE06": 0.23, "DD-PBE0": 0.23, "r²SCAN": 0.23, "PBEsol": 0.25, "PBEsol on the mesh": 0.25}}, {"nucleus": "¹⁴N", "count": 1, "role": "the one with the most spin in HSE06", "place_Å": "1.01 0.25 -0.56", "neighbours": "1 Be at 1.78 Å, 2 Al at 1.89 to 1.91 Å and 1 Li at 2.18 Å", "spin_on_each_atom": {"HSE06": 0.774, "DD-PBE0": 0.771, "r²SCAN": 0.743, "PBEsol": 0.649, "PBEsol on the mesh": 0.654}, "spin_in_its_sphere_in_HSE06": {"s": 0.017, "p": 0.507}, "isotropic_a_MHz": {"HSE06": 10.3, "DD-PBE0": 10.0, "r²SCAN": 21.5, "PBEsol": 7.56, "PBEsol on the mesh": 7.5}, "core's_part_of_a_in_HSE06_MHz": -17.8, "axial_b_MHz": {"HSE06": 17.9, "DD-PBE0": 17.9, "r²SCAN": 17.4, "PBEsol": 14.6, "PBEsol on the mesh": 14.8}, "principal_values_in_HSE06_MHz": [46.1, -7.86, -7.41], "axis_of_b_in_HSE06": "0.81 -0.51 -0.29", "quadrupole_coupling_eQVzz/h_MHz": {"HSE06": 5.69, "DD-PBE0": 5.68, "r²SCAN": 5.42, "PBEsol": 4.54, "PBEsol on the mesh": 4.64}, "η_in_HSE06": 0.05}, {"nucleus": "¹⁴N", "count": 1, "place_Å": "-0.74 1.38 2.18", "from_the_nearest_atom_with_the_most_spin_Å": 3.44, "neighbours": "3 Al at 1.89 to 1.90 Å and 1 Li at 2.30 Å", "spin_on_each_atom": {"HSE06": 0.731, "DD-PBE0": 0.727, "r²SCAN": 0.659, "PBEsol": 0.526, "PBEsol on the mesh": 0.538}, "spin_in_its_sphere_in_HSE06": {"s": 0.017, "p": 0.48}, "isotropic_a_MHz": {"HSE06": 10.6, "DD-PBE0": 10.3, "r²SCAN": 19.7, "PBEsol": 6.51, "PBEsol on the mesh": 6.77}, "core's_part_of_a_in_HSE06_MHz": -16.9, "axial_b_MHz": {"HSE06": 17.0, "DD-PBE0": 17.0, "r²SCAN": 15.7, "PBEsol": 12.0, "PBEsol on the mesh": 12.3}, "principal_values_in_HSE06_MHz": [44.6, -6.65, -6.29], "axis_of_b_in_HSE06": "0.04 -0.02 1.00", "quadrupole_coupling_eQVzz/h_MHz": {"HSE06": 5.36, "DD-PBE0": 5.34, "r²SCAN": 4.76, "PBEsol": 3.61, "PBEsol on the mesh": 3.7}, "η_in_HSE06": 0.02}, {"nucleus": "²⁷Al", "count": 1, "place_Å": "2.39 1.38 0.08", "from_the_nearest_atom_with_the_most_spin_Å": 1.89, "neighbours": "4 N at 1.88 to 1.89 Å", "spin_on_each_atom": {"HSE06": 0.001, "DD-PBE0": 0.001, "r²SCAN": -0.001, "PBEsol": 0.003, "PBEsol on the mesh": 0.003}, "spin_in_its_sphere_in_HSE06": {"s": -0.003, "p": -0.005, "d": 0.005}, "isotropic_a_MHz": {"HSE06": -14.9, "DD-PBE0": -14.8, "r²SCAN": -15.2, "PBEsol": -12.7, "PBEsol on the mesh": -12.2}, "axial_b_MHz": {"HSE06": 0.61, "DD-PBE0": 0.61, "r²SCAN": 0.48, "PBEsol": 0.51, "PBEsol on the mesh": 0.48}, "principal_values_in_HSE06_MHz": [-15.7, -15.3, -13.7], "axis_of_b_in_HSE06": "0.56 0.75 0.34", "quadrupole_coupling_eQVzz/h_MHz": {"HSE06": -2.67, "DD-PBE0": -2.67, "r²SCAN": -2.64, "PBEsol": -2.84, "PBEsol on the mesh": -2.87}, "η_in_HSE06": 0.46}, {"nucleus": "²⁷Al", "count": 1, "place_Å": "-0.74 3.23 2.55", "from_the_nearest_atom_with_the_most_spin_Å": 4.64, "neighbours": "4 N at 1.87 to 1.91 Å", "spin_on_each_atom": {"HSE06": -0.003, "DD-PBE0": -0.003, "r²SCAN": -0.004, "PBEsol": -0.001, "PBEsol on the mesh": -0.001}, "spin_in_its_sphere_in_HSE06": {"s": -0.003, "p": -0.005, "d": 0.003}, "isotropic_a_MHz": {"HSE06": -13.3, "DD-PBE0": -13.2, "r²SCAN": -12.5, "PBEsol": -9.39, "PBEsol on the mesh": -9.35}, "axial_b_MHz": {"HSE06": 0.51, "DD-PBE0": 0.51, "r²SCAN": 0.39, "PBEsol": 0.39, "PBEsol on the mesh": 0.41}, "principal_values_in_HSE06_MHz": [-14.0, -13.6, -12.3], "axis_of_b_in_HSE06": "-0.06 0.99 0.11", "quadrupole_coupling_eQVzz/h_MHz": {"HSE06": 5.03, "DD-PBE0": 5.03, "r²SCAN": 4.81, "PBEsol": 4.76, "PBEsol on the mesh": 4.75}, "η_in_HSE06": 0.43}, {"nucleus": "²⁷Al", "count": 1, "place_Å": "0.86 0.42 2.53", "from_the_nearest_atom_with_the_most_spin_Å": 3.09, "neighbours": "4 N at 1.85 to 1.92 Å", "spin_on_each_atom": {"HSE06": -0.001, "DD-PBE0": -0.001, "r²SCAN": -0.003, "PBEsol": 0.001, "PBEsol on the mesh": 0.001}, "spin_in_its_sphere_in_HSE06": {"s": -0.003, "p": -0.005, "d": 0.004}, "isotropic_a_MHz": {"HSE06": -13.2, "DD-PBE0": -13.1, "r²SCAN": -12.3, "PBEsol": -9.17, "PBEsol on the mesh": -9.33}, "axial_b_MHz": {"HSE06": 0.51, "DD-PBE0": 0.51, "r²SCAN": 0.37, "PBEsol": 0.38, "PBEsol on the mesh": 0.41}, "principal_values_in_HSE06_MHz": [-13.9, -13.6, -12.2], "axis_of_b_in_HSE06": "0.87 -0.49 0.08", "quadrupole_coupling_eQVzz/h_MHz": {"HSE06": 6.52, "DD-PBE0": 6.52, "r²SCAN": 6.23, "PBEsol": 6.23, "PBEsol on the mesh": 6.2}, "η_in_HSE06": 0.95}, {"nucleus": "²⁷Al", "count": 1, "place_Å": "-2.35 0.45 2.55", "from_the_nearest_atom_with_the_most_spin_Å": 4.58, "neighbours": "4 N at 1.87 to 1.91 Å", "spin_on_each_atom": {"HSE06": -0.003, "DD-PBE0": -0.003, "r²SCAN": -0.005, "PBEsol": -0.001, "PBEsol on the mesh": -0.001}, "spin_in_its_sphere_in_HSE06": {"s": -0.003, "p": -0.005, "d": 0.003}, "isotropic_a_MHz": {"HSE06": -13.0, "DD-PBE0": -12.9, "r²SCAN": -12.2, "PBEsol": -9.1, "PBEsol on the mesh": -9.34}, "axial_b_MHz": {"HSE06": 0.49, "DD-PBE0": 0.49, "r²SCAN": 0.36, "PBEsol": 0.36, "PBEsol on the mesh": 0.37}, "principal_values_in_HSE06_MHz": [-13.6, -13.3, -12.0], "axis_of_b_in_HSE06": "0.90 0.42 -0.11", "quadrupole_coupling_eQVzz/h_MHz": {"HSE06": 5.39, "DD-PBE0": 5.39, "r²SCAN": 5.12, "PBEsol": 5.05, "PBEsol on the mesh": 5.04}, "η_in_HSE06": 0.44}], "agreement_between_methods": {"about": "Each is against HSE06. The overlap is 1 − Σ|s − s′|/Σ(|s| + |s′|) over all atoms, and is 1 where their spins are the same. The counts and the mean are over the shells above that have a principal value of 5 MHz or more in HSE06, and the mean is of the changes' sizes, in the principal value whose axis lies nearest to that of HSE06's largest. DD-PBE0 has nearly HSE06's share of exact exchange in this host, so their agreement is little test.", "DD-PBE0": {"overlap_of_the_atoms'_spins": 1.0, "shells_with_the_same_sign_of_a": "6 of 6", "same_strongest_shell": true, "mean_change_in_the_largest_principal_value_percent": 1}, "r²SCAN": {"overlap_of_the_atoms'_spins": 0.94, "shells_with_the_same_sign_of_a": "6 of 6", "same_strongest_shell": true, "mean_change_in_the_largest_principal_value_percent": 10}, "PBEsol": {"overlap_of_the_atoms'_spins": 0.83, "shells_with_the_same_sign_of_a": "6 of 6", "same_strongest_shell": true, "mean_change_in_the_largest_principal_value_percent": 26}}, "host_crystal": {"space_group": "P6_3mc", "primitive_cell_Å": ["3.1071 0.0000 0.0000", "-1.5536 2.6908 0.0000", "0.0000 0.0000 4.9789"], "supercell_matrix": [[-4, 0, 0], [1, -2, 2], [2, 5, 0]], "nearest_image_Å": 12.4}, "run_times": ["a rough start in PBEsol or PBEsol+U, an HSE06 relaxation, and the couplings in HSE06 and then in the three other methods, and in PBEsol on a mesh, in VASP (160 atoms): 4,617 s on 16 vCPUs (Intel Xeon)."]}